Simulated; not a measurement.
{"film": "amorphous Ga₂O₃", "defect": "an added water molecule", "method": "Plane-wave PAW DFT in our DFT code, at the one k-point (¼, ¼, ¼) and at the film's own fixed lattice. r²SCAN found the structures, with the middle of a smooth cutoff at 330 eV in the searches and then at 540 eV. HSE06, DD-PBE0 and HISS are single points at those structures, at 510 eV. DD-PBE0 has 1/ε∞ = 0.307 of exact exchange, by the film's calculated ε∞, and HISS is a double range-separated hybrid. An even number of electrons was relaxed without spin, and then tested for a lower magnetic state in r²SCAN, but not in the hybrids. \"HSE06, relaxed\" is no single point, but has each structure converged again in HSE06. At each charge DFT relaxed starting structures about the site. Where a first round of those gave a form of the wanted sort, with an even number of electrons, a learned potential proposed more. The lowest form of that sort was taken, which needn't be the lowest in the cell. Where hops were searched, it then settled, step by step, into any lower minimum that it reaches with its charge kept, either over less than 0.2 eV or, if that minimum is no hop away, by a way no higher than its lowest hop. The film wasn't annealed about it. Only the neutral molecule was searched, whole or split into two hydroxyls. For those, each H in turn was also tried on every O within 6 Å of the chosen one, so they needn't be neighbours. The first starts lay within about 3.5 Å of the chosen O, and were followed wherever they relaxed to. No dispersion correction was added, which would lower a molecule's energy in the film. Its turning and rattling are treated as harmonic vibrations, which is crude in a wide void. A formation energy counts from the free molecule at rest. A site that has no such form, as one that traps nothing, has no value. Two sites that lead to one form count once. Each quantity is over the sites that have it in all the methods shown, if there are at least four, and a method that lacks over a fifth of its sites isn't shown. Any groups are by the metals about the defect's anion, or for a level or a filling about the O that was taken out.", "film's_making": "The film is modelled by 8 cubic, periodic and stoichiometric cells of 180 atoms, with no surface and no hydrogen of their own. A learned potential cooled each from a melt, at 10 K/ps from 1,900 to 700 K, at no pressure. r²SCAN relaxed the cells to zero pressure, though a cube keeps a shear stress of about 1 GPa, and aged them: it put a vacancy (neutral, and +2) or a proton at each O, or a hydride beside each metal atom, relaxed, undid that and relaxed again, and kept any form that was over 0.04 eV lower with no O–O or metal–metal bond. A wider search can still find lower ones. A sputtered or ALD film isn't made so, and its structure may differ.", "known_errors": {"levels": "At 30 sites of ten such defects in three compositions, r²SCAN's search was repeated with up to twice the starts and other random shakes. Of their 55 forms, 51 kept their energy within 0.05 eV. The other four differed by 0.3 to 0.5 eV (20 to 35% of r²SCAN's mean gap), two each way, so a search can miss a lower form. In cells four times as large, relaxed again in r²SCAN at the lower cutoff and with no new search, 55 formation energies moved by 0.13 eV, and 39 levels by 0.12 (root mean squares; both about 9% of that gap). Those of charged added O, of two holes and of two trapped electrons moved by up to 0.5. At the same structures, 16 r²SCAN levels differed in VASP by 0.04 eV, and 47 formation energies by 0.08 (root mean squares; 3 and 6% of that gap)."}, "lab_check": {"levels": "No energy or level of this defect in an amorphous film was compared with a measurement, so those and their trends with composition are unchecked. In crystals, the enthalpies of making Zn(OH)₂, GaOOH and In(OH)₃ from their metals' oxides and water vapour were compared with measured ones, at 298 K and with r²SCAN's harmonic modes. HSE06's were 20% off (0.14 eV for each H₂O; a root mean square), within our bar of 0.2 eV, DD-PBE0's 19%, HISS's 18% and r²SCAN's 6%. HSE06's changes between metals were off by 97% of the measured changes (0.2 eV), which misses our bar of 50%, mostly as it binds GaOOH's water too weakly. The other hybrids' were about as far off, and r²SCAN's by 25%."}, "density_g/cm³": 5.26, "sites": "8 in 8 cells, each an O that was chosen beside its cell's widest void", "of_which_are_in_a_lower_form_of_their_cell,_to_which_the_defect_led,_and_needn't_be_typical": 2, "mean_gap_eV": {"r²SCAN": 2.4, "HSE06": 3.56, "DD-PBE0": 4.86, "HISS": 4.61, "HSE06, relaxed": 3.59}, "the formation energy at charge 0, as two hydroxyls, in eV": {"sites": 8, "mean": {"r²SCAN": -1.06, "HSE06": -0.76, "DD-PBE0": -0.84, "HISS": -0.95, "HSE06, relaxed": -0.76}, "standard_deviation": {"r²SCAN": 0.52, "HSE06": 0.52, "DD-PBE0": 0.51, "HISS": 0.51, "HSE06, relaxed": 0.52}, "least": {"r²SCAN": -1.72, "HSE06": -1.45, "DD-PBE0": -1.51, "HISS": -1.63, "HSE06, relaxed": -1.44}, "most": {"r²SCAN": -0.17, "HSE06": 0.11, "DD-PBE0": 0.02, "HISS": -0.13, "HSE06, relaxed": 0.1}}, "the formation energy at charge 0, as a whole molecule, in eV": {"sites": 8, "mean": {"r²SCAN": -0.64, "HSE06": -0.34, "DD-PBE0": -0.37, "HISS": -0.42, "HSE06, relaxed": -0.33}, "standard_deviation": {"r²SCAN": 0.42, "HSE06": 0.43, "DD-PBE0": 0.44, "HISS": 0.47, "HSE06, relaxed": 0.43}, "least": {"r²SCAN": -1.18, "HSE06": -0.92, "DD-PBE0": -1.0, "HISS": -1.14, "HSE06, relaxed": -0.92}, "most": {"r²SCAN": 0.05, "HSE06": 0.4, "DD-PBE0": 0.38, "HISS": 0.37, "HSE06, relaxed": 0.39}}, "the energy of the lowest two hydroxyls over the lowest whole molecule's, in eV": {"sites": 8, "mean": {"r²SCAN": -0.42, "HSE06": -0.43, "DD-PBE0": -0.46, "HISS": -0.53, "HSE06, relaxed": -0.42}, "standard_deviation": {"r²SCAN": 0.33, "HSE06": 0.33, "DD-PBE0": 0.33, "HISS": 0.35, "HSE06, relaxed": 0.32}, "least": {"r²SCAN": -0.96, "HSE06": -0.94, "DD-PBE0": -0.97, "HISS": -1.04, "HSE06, relaxed": -0.94}, "most": {"r²SCAN": 0.19, "HSE06": 0.14, "DD-PBE0": 0.07, "HISS": -0.04, "HSE06, relaxed": 0.13}}}